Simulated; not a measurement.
{"series": "exchange with a surface group, as the crystal changes (reaction: SiH₄(g) + H* → SiH₃* + H₂(g); face: (000-1); cover of the other sites: H)", "what_changes": "the crystal", "about": "These values are gathered from the members' own records, and the series may have further members that aren't given here. A pair of members is compared in the methods that have both. The methods disagree on it if two put it in opposite orders, each by more than any stated margin, and it's otherwise too close to tell if one is within that margin. Signs are counted likewise. A percentage is null where the mean size is within the margin. Agreement between methods doesn't show that they're right.", "quantities": [{"quantity": "the barrier from the lowest earlier minimum on the surface to the saddle, in eV", "methods_and_checks": ["Plane-wave PAW DFT on slabs in the DFT code, with no zero-point terms. A learned potential proposed the structures, r²SCAN+rVV10 converged them, and any other method is a single point on those. This sort of step hasn't been checked against measurements. Where 17 of our saddles' energies from the gas were set against experiments, mostly for small molecules on silicon and metals, r²SCAN+rVV10 was off by 0.38 eV on average (70% of their mean size), and too low in 16. On the same structures the error was 0.30 eV (55%) in rev-vdW-DF2, 0.28 eV (51%) in RPBE. RPBE has no dispersion term, so can put a state that dispersion binds, as it does a large adsorbed molecule, far too high. The methods' agreement is therefore also counted without it."], "members": [{"member": "AlN, at a surface N atom, with one top atom in four uncovered", "r²SCAN+rVV10": 0.71, "HSE06-D3(BJ)": 0.69, "rev-vdW-DF2": 0.75, "RPBE": 1.01, "ωB97M-V": 0.96}, {"member": "GaN, at a surface N atom, with one top atom in four uncovered", "r²SCAN+rVV10": 0.74, "HSE06-D3(BJ)": 0.79, "rev-vdW-DF2": 0.72, "RPBE": 0.84, "ωB97M-V": 0.96}, {"member": "InN, at a surface N atom, with one top atom in four uncovered", "r²SCAN+rVV10": 0.79, "HSE06-D3(BJ)": 0.88, "rev-vdW-DF2": 0.68, "RPBE": 0.67}], "agreement": {"margin": 0.03, "all methods but RPBE": {"on_each_member's_sign": {"agree": 3, "disagree": 0}, "on_each_pair's_order": {"agree": 0, "disagree": 2, "too_close_to_tell": 1}}, "all methods": {"on_each_member's_sign": {"agree": 3, "disagree": 0}, "on_each_pair's_order": {"agree": 0, "disagree": 3}}, "HSE06-D3(BJ) against r²SCAN+rVV10": {"on_each_member's_sign": {"agree": 3, "disagree": 0}, "on_each_pair's_order": {"agree": 2, "disagree": 0, "too_close_to_tell": 1}, "mean_difference": 0.04, "mean_absolute_difference_as_percent_of_the_mean_size": 7.1, "mean_absolute_difference_in_changes_between_members_as_percent_of_their_mean_size": 137.5}, "rev-vdW-DF2 against r²SCAN+rVV10": {"on_each_member's_sign": {"agree": 3, "disagree": 0}, "on_each_pair's_order": {"agree": 0, "disagree": 2, "too_close_to_tell": 1}, "mean_difference": -0.03, "mean_absolute_difference_as_percent_of_the_mean_size": 7.6, "mean_absolute_difference_in_changes_between_members_as_percent_of_their_mean_size": 187.5}, "ωB97M-V against r²SCAN+rVV10": {"on_each_member's_sign": {"agree": 2, "disagree": 0}, "on_each_pair's_order": {"agree": 0, "disagree": 0, "too_close_to_tell": 1}, "mean_difference": 0.235, "mean_absolute_difference_as_percent_of_the_mean_size": 32.4, "mean_absolute_difference_in_changes_between_members_as_percent_of_their_mean_size": 100.0}, "RPBE against r²SCAN+rVV10": {"on_each_member's_sign": {"agree": 3, "disagree": 0}, "on_each_pair's_order": {"agree": 0, "disagree": 2, "too_close_to_tell": 1}, "mean_difference": 0.0933, "mean_absolute_difference_as_percent_of_the_mean_size": 23.2, "mean_absolute_difference_in_changes_between_members_as_percent_of_their_mean_size": 525.0}}}, {"quantity": "the largest rise on the whole way from the reactants to the products, any desorption included, in eV", "methods_and_checks": ["Plane-wave PAW DFT on slabs in the DFT code, with no zero-point terms. A learned potential proposed the structures, r²SCAN+rVV10 converged them, and any other method is a single point on those. This sort of step hasn't been checked against measurements. Where 17 of our saddles' energies from the gas were set against experiments, mostly for small molecules on silicon and metals, r²SCAN+rVV10 was off by 0.38 eV on average (70% of their mean size), and too low in 16. On the same structures the error was 0.30 eV (55%) in rev-vdW-DF2, 0.28 eV (51%) in RPBE. RPBE has no dispersion term, so can put a state that dispersion binds, as it does a large adsorbed molecule, far too high. The methods' agreement is therefore also counted without it."], "members": [{"member": "AlN, at a surface N atom, with one top atom in four uncovered", "r²SCAN+rVV10": 0.71, "HSE06-D3(BJ)": 0.69, "rev-vdW-DF2": 0.75, "RPBE": 1.09, "ωB97M-V": 0.96}, {"member": "GaN, at a surface N atom, with one top atom in four uncovered", "r²SCAN+rVV10": 0.74, "HSE06-D3(BJ)": 0.79, "rev-vdW-DF2": 0.72, "RPBE": 1.07, "ωB97M-V": 0.96}, {"member": "InN, at a surface N atom, with one top atom in four uncovered", "r²SCAN+rVV10": 0.79, "HSE06-D3(BJ)": 0.88, "rev-vdW-DF2": 0.68, "RPBE": 0.91}], "agreement": {"margin": 0.03, "all methods but RPBE": {"on_each_member's_sign": {"agree": 3, "disagree": 0}, "on_each_pair's_order": {"agree": 0, "disagree": 2, "too_close_to_tell": 1}}, "all methods": {"on_each_member's_sign": {"agree": 3, "disagree": 0}, "on_each_pair's_order": {"agree": 0, "disagree": 2, "too_close_to_tell": 1}}, "HSE06-D3(BJ) against r²SCAN+rVV10": {"on_each_member's_sign": {"agree": 3, "disagree": 0}, "on_each_pair's_order": {"agree": 2, "disagree": 0, "too_close_to_tell": 1}, "mean_difference": 0.04, "mean_absolute_difference_as_percent_of_the_mean_size": 7.1, "mean_absolute_difference_in_changes_between_members_as_percent_of_their_mean_size": 137.5}, "rev-vdW-DF2 against r²SCAN+rVV10": {"on_each_member's_sign": {"agree": 3, "disagree": 0}, "on_each_pair's_order": {"agree": 0, "disagree": 2, "too_close_to_tell": 1}, "mean_difference": -0.03, "mean_absolute_difference_as_percent_of_the_mean_size": 7.6, "mean_absolute_difference_in_changes_between_members_as_percent_of_their_mean_size": 187.5}, "ωB97M-V against r²SCAN+rVV10": {"on_each_member's_sign": {"agree": 2, "disagree": 0}, "on_each_pair's_order": {"agree": 0, "disagree": 0, "too_close_to_tell": 1}, "mean_difference": 0.235, "mean_absolute_difference_as_percent_of_the_mean_size": 32.4, "mean_absolute_difference_in_changes_between_members_as_percent_of_their_mean_size": 100.0}, "RPBE against r²SCAN+rVV10": {"on_each_member's_sign": {"agree": 3, "disagree": 0}, "on_each_pair's_order": {"agree": 0, "disagree": 2, "too_close_to_tell": 1}, "mean_difference": 0.277, "mean_absolute_difference_as_percent_of_the_mean_size": 37.1, "mean_absolute_difference_in_changes_between_members_as_percent_of_their_mean_size": 325.0}}}, {"quantity": "the saddle's energy from the gas, in eV", "methods_and_checks": ["Plane-wave PAW DFT on slabs in the DFT code, with no zero-point terms. A learned potential proposed the structures, r²SCAN+rVV10 converged them, and any other method is a single point on those. This sort of step hasn't been checked against measurements. Where 17 of our saddles' energies from the gas were set against experiments, mostly for small molecules on silicon and metals, r²SCAN+rVV10 was off by 0.38 eV on average (70% of their mean size), and too low in 16. On the same structures the error was 0.30 eV (55%) in rev-vdW-DF2, 0.28 eV (51%) in RPBE. RPBE has no dispersion term, so can put a state that dispersion binds, as it does a large adsorbed molecule, far too high. The methods' agreement is therefore also counted without it."], "members": [{"member": "AlN, at a surface N atom, with one top atom in four uncovered", "r²SCAN+rVV10": 0.35, "HSE06-D3(BJ)": 0.18, "rev-vdW-DF2": 0.42, "RPBE": 1.09, "ωB97M-V": 0.53}, {"member": "GaN, at a surface N atom, with one top atom in four uncovered", "r²SCAN+rVV10": 0.3, "HSE06-D3(BJ)": 0.18, "rev-vdW-DF2": 0.39, "RPBE": 1.07, "ωB97M-V": 0.49}, {"member": "InN, at a surface N atom, with one top atom in four uncovered", "r²SCAN+rVV10": 0.13, "HSE06-D3(BJ)": 0.03, "rev-vdW-DF2": 0.27, "RPBE": 0.91}], "agreement": {"margin": 0.03, "all methods but RPBE": {"on_each_member's_sign": {"agree": 2, "disagree": 0, "too_close_to_tell": 1}, "on_each_pair's_order": {"agree": 2, "disagree": 0, "too_close_to_tell": 1}}, "all methods": {"on_each_member's_sign": {"agree": 2, "disagree": 0, "too_close_to_tell": 1}, "on_each_pair's_order": {"agree": 2, "disagree": 0, "too_close_to_tell": 1}}, "HSE06-D3(BJ) against r²SCAN+rVV10": {"on_each_member's_sign": {"agree": 2, "disagree": 0, "too_close_to_tell": 1}, "on_each_pair's_order": {"agree": 2, "disagree": 0, "too_close_to_tell": 1}, "mean_difference": -0.13, "mean_absolute_difference_as_percent_of_the_mean_size": 50.0, "mean_absolute_difference_in_changes_between_members_as_percent_of_their_mean_size": 31.8}, "rev-vdW-DF2 against r²SCAN+rVV10": {"on_each_member's_sign": {"agree": 3, "disagree": 0}, "on_each_pair's_order": {"agree": 2, "disagree": 0, "too_close_to_tell": 1}, "mean_difference": 0.1, "mean_absolute_difference_as_percent_of_the_mean_size": 38.5, "mean_absolute_difference_in_changes_between_members_as_percent_of_their_mean_size": 31.8}, "ωB97M-V against r²SCAN+rVV10": {"on_each_member's_sign": {"agree": 2, "disagree": 0}, "on_each_pair's_order": {"agree": 1, "disagree": 0}, "mean_difference": 0.185, "mean_absolute_difference_as_percent_of_the_mean_size": 56.9, "mean_absolute_difference_in_changes_between_members_as_percent_of_their_mean_size": 20.0}, "RPBE against r²SCAN+rVV10": {"on_each_member's_sign": {"agree": 3, "disagree": 0}, "on_each_pair's_order": {"agree": 2, "disagree": 0, "too_close_to_tell": 1}, "mean_difference": 0.763, "mean_absolute_difference_as_percent_of_the_mean_size": 293.6, "mean_absolute_difference_in_changes_between_members_as_percent_of_their_mean_size": 18.2}}}, {"quantity": "the adsorption energy, in eV", "methods_and_checks": ["Plane-wave PAW DFT on slabs in the DFT code, with no zero-point terms. A learned potential proposed the structures, r²SCAN+rVV10 converged them, and any other method is a single point on those. This sort of step hasn't been checked against measurements. Where 17 of our saddles' energies from the gas were set against experiments, mostly for small molecules on silicon and metals, r²SCAN+rVV10 was off by 0.38 eV on average (70% of their mean size), and too low in 16. On the same structures the error was 0.30 eV (55%) in rev-vdW-DF2, 0.28 eV (51%) in RPBE. RPBE has no dispersion term, so can put a state that dispersion binds, as it does a large adsorbed molecule, far too high. The methods' agreement is therefore also counted without it."], "members": [{"member": "AlN, at a surface N atom, with one top atom in four uncovered", "r²SCAN+rVV10": -0.36, "HSE06-D3(BJ)": -0.51, "rev-vdW-DF2": -0.33, "RPBE": 0.09, "ωB97M-V": -0.43}, {"member": "GaN, at a surface N atom, with one top atom in four uncovered", "r²SCAN+rVV10": -0.43, "HSE06-D3(BJ)": -0.61, "rev-vdW-DF2": -0.33, "RPBE": 0.23, "ωB97M-V": -0.47}, {"member": "InN, at a surface N atom, with one top atom in four uncovered", "r²SCAN+rVV10": -0.66, "HSE06-D3(BJ)": -0.85, "rev-vdW-DF2": -0.41, "RPBE": 0.24}], "agreement": {"margin": 0.03, "all methods but RPBE": {"on_each_member's_sign": {"agree": 3, "disagree": 0}, "on_each_pair's_order": {"agree": 2, "disagree": 0, "too_close_to_tell": 1}}, "all methods": {"on_each_member's_sign": {"agree": 0, "disagree": 3}, "on_each_pair's_order": {"agree": 0, "disagree": 2, "too_close_to_tell": 1}}, "HSE06-D3(BJ) against r²SCAN+rVV10": {"on_each_member's_sign": {"agree": 3, "disagree": 0}, "on_each_pair's_order": {"agree": 3, "disagree": 0}, "mean_difference": -0.173, "mean_absolute_difference_as_percent_of_the_mean_size": 35.9, "mean_absolute_difference_in_changes_between_members_as_percent_of_their_mean_size": 13.3}, "rev-vdW-DF2 against r²SCAN+rVV10": {"on_each_member's_sign": {"agree": 3, "disagree": 0}, "on_each_pair's_order": {"agree": 2, "disagree": 0, "too_close_to_tell": 1}, "mean_difference": 0.127, "mean_absolute_difference_as_percent_of_the_mean_size": 26.2, "mean_absolute_difference_in_changes_between_members_as_percent_of_their_mean_size": 73.3}, "ωB97M-V against r²SCAN+rVV10": {"on_each_member's_sign": {"agree": 2, "disagree": 0}, "on_each_pair's_order": {"agree": 1, "disagree": 0}, "mean_difference": -0.055, "mean_absolute_difference_as_percent_of_the_mean_size": 13.9, "mean_absolute_difference_in_changes_between_members_as_percent_of_their_mean_size": 42.9}, "RPBE against r²SCAN+rVV10": {"on_each_member's_sign": {"agree": 0, "disagree": 3}, "on_each_pair's_order": {"agree": 0, "disagree": 2, "too_close_to_tell": 1}, "mean_difference": 0.67, "mean_absolute_difference_as_percent_of_the_mean_size": 138.6, "mean_absolute_difference_in_changes_between_members_as_percent_of_their_mean_size": 150.0}}}, {"quantity": "the reaction energy, in eV", "methods_and_checks": ["Plane-wave PAW DFT on slabs in the DFT code, with no zero-point terms. A learned potential proposed the structures, r²SCAN+rVV10 converged them, and any other method is a single point on those. This sort of step hasn't been checked against measurements. Where 17 of our saddles' energies from the gas were set against experiments, mostly for small molecules on silicon and metals, r²SCAN+rVV10 was off by 0.38 eV on average (70% of their mean size), and too low in 16. On the same structures the error was 0.30 eV (55%) in rev-vdW-DF2, 0.28 eV (51%) in RPBE. RPBE has no dispersion term, so can put a state that dispersion binds, as it does a large adsorbed molecule, far too high. The methods' agreement is therefore also counted without it."], "members": [{"member": "AlN, at a surface N atom, with one top atom in four uncovered", "r²SCAN+rVV10": -0.5, "HSE06-D3(BJ)": -0.59, "rev-vdW-DF2": -0.46, "RPBE": 0.01, "ωB97M-V": -0.52}, {"member": "GaN, at a surface N atom, with one top atom in four uncovered", "r²SCAN+rVV10": -0.44, "HSE06-D3(BJ)": -0.5, "rev-vdW-DF2": -0.4, "RPBE": 0.07, "ωB97M-V": -0.46}, {"member": "InN, at a surface N atom, with one top atom in four uncovered", "r²SCAN+rVV10": -0.5, "HSE06-D3(BJ)": -0.53, "rev-vdW-DF2": -0.43, "RPBE": -0.01}], "agreement": {"margin": 0.03, "all methods but RPBE": {"on_each_member's_sign": {"agree": 3, "disagree": 0}, "on_each_pair's_order": {"agree": 1, "disagree": 0, "too_close_to_tell": 2}}, "all methods": {"on_each_member's_sign": {"agree": 0, "disagree": 1, "too_close_to_tell": 2}, "on_each_pair's_order": {"agree": 1, "disagree": 0, "too_close_to_tell": 2}}, "HSE06-D3(BJ) against r²SCAN+rVV10": {"on_each_member's_sign": {"agree": 3, "disagree": 0}, "on_each_pair's_order": {"agree": 1, "disagree": 0, "too_close_to_tell": 2}, "mean_difference": -0.06, "mean_absolute_difference_as_percent_of_the_mean_size": 12.5, "mean_absolute_difference_in_changes_between_members_as_percent_of_their_mean_size": 100.0}, "rev-vdW-DF2 against r²SCAN+rVV10": {"on_each_member's_sign": {"agree": 3, "disagree": 0}, "on_each_pair's_order": {"agree": 1, "disagree": 0, "too_close_to_tell": 2}, "mean_difference": 0.05, "mean_absolute_difference_as_percent_of_the_mean_size": 10.4, "mean_absolute_difference_in_changes_between_members_as_percent_of_their_mean_size": 50.0}, "ωB97M-V against r²SCAN+rVV10": {"on_each_member's_sign": {"agree": 2, "disagree": 0}, "on_each_pair's_order": {"agree": 1, "disagree": 0}, "mean_difference": -0.02, "mean_absolute_difference_as_percent_of_the_mean_size": 4.3, "mean_absolute_difference_in_changes_between_members_as_percent_of_their_mean_size": 0.0}, "RPBE against r²SCAN+rVV10": {"on_each_member's_sign": {"agree": 0, "disagree": 1, "too_close_to_tell": 2}, "on_each_pair's_order": {"agree": 2, "disagree": 0, "too_close_to_tell": 1}, "mean_difference": 0.503, "mean_absolute_difference_as_percent_of_the_mean_size": 104.9, "mean_absolute_difference_in_changes_between_members_as_percent_of_their_mean_size": 33.3}}}]}